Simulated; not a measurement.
{"formula": "Rb3Dy2YS6", "space_group": "C2/m", "property": "refractive index and optical absorption", "method": {"name": "r²SCAN+rVV10 by independent particles, moved to HSE06's gap, without excitons, local fields, phonons or spin–orbit coupling", "program": "our DFT code", "known_error": "We have no test with 4f electrons held in the core, and in our tests on 54 other crystals with direct gaps over 1.2 eV, it missed the refractive index measured below the gap by 3% on average."}, "notes": ["The 4f electrons of Dy are held in the core, so every transition from or to them is missing, and the real crystal can absorb light below these onsets.", "The onsets share the error of HSE06's gap. In our tests on six semiconductors with 4f electrons in the core, HSE06's gap was narrower than the measured one, mostly an edge of absorption, by 0.35 eV on average and by up to 0.6.", "Coordinates of k are in the reciprocal axes of the conventional cell.", "The remaining notes are on the crystal's structure and ground state.", "Dy is calculated as trivalent, with its 4f electrons held in the core, so their moment and levels are left out. Its PAW file is pslibrary's, regenerated with an added f projector that was set by agreement with VASP.", "The gap in r²SCAN+rVV10 is usually too narrow, but the 4f levels that are left out, above all Pr's and Tb's, can really lie inside a wide gap, and make the real one narrower still."], "values": {"refractive_index_at_long_wavelengths": 2.15, "electronic_permittivity": 4.6, "refractive_index_at_589_nm": 2.24, "refractive_index_at_589_nm_by_polarisation": {"perpendicular to the ab plane": 2.17, "along a": 2.28, "along b": 2.28}, "birefringence_at_long_wavelengths": 0.083, "birefringence_at_589_nm": 0.105, "abbe_number": 16, "onset_of_direct_absorption_at_1_per_μm_eV": 3.89, "onset_above_band_gap_eV": 0.68, "onset_of_direct_absorption_at_10_per_μm_eV": 3.96, "direct_absorption_at_589_nm_per_μm": 0, "efficiency_of_an_ideal_solar_cell_0.5_μm_thick_by_direct_absorption_percent": 0.1}, "structure": {"cell": {"a": 6.997, "b": 12.12, "c": 7.959, "beta": 107.04}, "sites": [["Rb", "2a", 0, 0, 0], ["Rb", "4g", 0, 0.3334, 0], ["Dy", "4h", 0, 0.1667, 0.5], ["Y", "2d", 0, 0.5, 0.5], ["S", "4i", 0.2308, 0, 0.6938], ["S", "8j", 0.2315, 0.3331, 0.6938]], "relaxed_in": "r²SCAN+rVV10", "starting_structure": "a calculated one from the Alexandria database"}, "ground_state": {"method": "r²SCAN+rVV10", "program": "our DFT code", "energy_above_hull_meV_per_atom": 0, "magnetic_order_without_4f_moments": "none"}, "notes_on_the_results": {"notes": ["Every transition is moved up by 0.63 eV, which makes the least direct gap 3.62 eV, as in HSE06. The band gap in HSE06 is 3.22 eV, and without phonons nothing is absorbed between the two.", "The transition across r²SCAN+rVV10's least direct gap, at a point near k = (0.5, 0.39, −0.5), is forbidden or nearly so: its Kane energy 2|p|²/m is under 0.01 eV. The first transition at that point whose mean Kane energy is 1 eV or more lies 0.32 eV higher.", "The polarisations' onsets lie close together: their spread, from where one reaches 1 per μm to where all do, is 0.01 eV.", "Up to 11 eV, the mean ε₂, smoothed by 0.1 eV, has peaks of 6.8 at 4.7 eV, 7.4 at 7.1 eV, 7.0 at 8.1 eV and 3.7 at 10.0 eV."]}, "run_times": {"this_property": ["Our DFT code, HSE06 single point with band energies (12 atoms, 30 k-points, bands at 5 k-points): 2.7 min on 16 vCPUs (Intel Xeon).", "Our DFT code, r²SCAN+rVV10 single point with independent-particle optics (12 atoms, 4×4×4 k-mesh, 122 bands, k·p interpolation between the k-points): 2.5 min on 4 vCPUs (Intel Xeon).", "Our DFT code, r²SCAN+rVV10 single point with independent-particle optics (12 atoms, 4×4×4 k-mesh, 1 k-point for the optics, 41 empty bands): 68 s on 4 vCPUs (Intel Xeon).", "Together these used 58 vCPU-minutes."]}}